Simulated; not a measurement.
{"formula": "MgCoNi", "space_group": "Imma", "property": "Bader charges", "method": {"name": "r²SCAN, with Bader's analysis of the density", "program": "our DFT code", "known_error": "In our tests on over 100 crystals, our DFT code's and VASP's mean charges of an element differed by 0.01 e in the median, and by about 0.3 e at most, in perchlorates, where our DFT code's match a calculation with all the electrons."}, "notes": ["A Bader charge is not an oxidation state: in a salt it's usually smaller, and in an alloy it also counts how the atoms share the space.", "Our own script averages the atoms' charges, and gives any maximum of the density on a bond between two like atoms of a non-metal or metalloid to those atoms.", "Electrons between the atoms, as in an electride, count as an atom's unless the density has a maximum there.", "The remaining notes are on the crystal's structure and ground state.", "r²SCAN puts the magnetic metals Cr, Fe and Co too low in energy beside many of their compounds, so one that has been made can seem unstable, most of all where that element is among its competing phases.", "r²SCAN can give a metal moments that are too large, or that the real one lacks, and can choose the wrong order."], "values": {"mean_charges_e": {"Mg": 1.58, "Co": -0.62, "Ni": -0.96}, "mean_basin_volumes_Å3": {"Mg": 5.7, "Co": 16.4, "Ni": 17.5}}, "structure": {"cell": {"a": 4.65, "b": 4.962, "c": 6.856}, "sites": [["Mg", "4e", 0, 0.25, 0.6242], ["Co", "4c", 0.25, 0.25, 0.25], ["Ni", "4a", 0, 0, 0]], "relaxed_in": "r²SCAN", "starting_structure": "a calculated one from the Alexandria database"}, "ground_state": {"method": "r²SCAN", "program": "our DFT code", "energy_above_hull_meV_per_atom": 31, "magnetic_order": "ferromagnetic"}, "run_times": {"this_property": ["Our DFT code, r²SCAN single point with Bader charges (6 atoms, 1,152 k-points, spin-polarised): 89 s on 4 vCPUs (AMD EPYC)."]}}